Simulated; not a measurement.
{"formula": "MgVTeO6", "space_group": "P-31c", "property": "band gap", "method": {"name": "HSE06, without phonons or spin–orbit coupling, but for the values that name the coupling", "program": "dft", "known_error": "In our tests on seven magnetic oxides of Ti or V, HSE06's gap was 0.9 to 2.2 eV wider than the measured one."}, "notes": ["The least direct gap is taken within one spin.", "HSE06's band edges were sought on its k-mesh, at points where the ground state's bands lie at or near their edges, and where its own levels pointed to a narrower gap. So a place that symmetry doesn't fix is usually taken from those bands, and is only rough.", "Excitations within a partly filled d shell can absorb light far below this gap.", "That is with the moments along c, and is only an estimate, since a magnet's band edges may be other states in the two methods.", "Coordinates of k are in the reciprocal axes of the conventional cell.", "The remaining notes are on the crystal's structure and ground state.", "r²SCAN can choose the wrong magnetic order, or give one to a crystal that really has none."], "caution": "The crystal's structure or ground state is in some doubt; see the notes after the results.", "structure": {"cell": {"a": 5.038, "c": 9.031}, "sites": [["Mg", "2b", 0, 0, 0], ["V", "2c", "1/3", "2/3", 0.25], ["Te", "2d", "2/3", "1/3", 0.25], ["O", "12i", 0.0006, 0.3556, 0.6347]], "relaxed_in": "r²SCAN", "starting_structure": "a calculated one from the Alexandria database"}, "values": {"band_gap_eV": 2.71, "gap_type": "indirect", "valence_top_at": "near k = (0.65, −0.32, 0.18)", "conduction_bottom_at": "Γ", "least_direct_gap_eV": 2.9, "least_direct_gap_at": "near k = (0.56, −0.28, 0.34)", "band_gap_with_spin_orbit_eV": 2.71, "sizes_of_the_largest_moments_within_atomic_spheres_μB": {"V": 0.79}}, "ground_state": {"method": "r²SCAN", "program": "dft", "energy_above_hull_meV_per_atom": 81, "band_gap_eV": 0.73, "band_gap_with_spin_orbit_eV": 0.73, "magnetic_order": "ferromagnetic", "kind_of_order_is_decided_in_this_method": false}, "notes_on_the_results": {"notes": ["Both edges belong to the majority spin.", "Spin–orbit coupling doesn't change the gap in r²SCAN on this structure, and so is taken not to change HSE06's.", "The remaining notes are on the crystal's structure and ground state.", "The magnetic order is undecided, since the lowest states are too close to rank with confidence.", "The gap depends on the order: in r²SCAN and on the same k-points, another state, with opposed spins and no net moment, has a gap that is 0.05 eV wider.", "A distortion to a lower symmetry strains the crystal by up to 2.0% and shifts atoms by up to 0.05 Å, which is averaged out in the structure that is given."]}, "run_times": {"this_property": ["HSE06 single point with band energies (18 atoms, 45 k-points, bands at 13 k-points, spin-polarised): 49 s on 16 vCPUs (AMD EPYC)."]}}